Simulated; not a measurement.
{"formula": "SiO2", "space_group": "P2_12_12_1", "property": "effective masses", "method": {"name": "r²SCAN without spin–orbit coupling or phonons, as the bare bands' conductivity masses, averaged over each edge's carriers at 300 K", "program": "The DFT code and BoltzTraP2 26.3.1", "known_error": "We have no test on bands as narrow as its holes', whose masses depend strongly on the functional, and whose real carriers often hop as small polarons, while in our tests the electrons' masses of 12 semiconductors were 8% off HSE06's."}, "notes": ["A carrier's mass is the harmonic mean over directions.", "The distance to the next band is the least at one k-point, among the states within 0.1 eV of the edge.", "The remaining notes are on the crystal's structure and ground state.", "A real form can lie above another if it is made at high pressure or temperature. DFT can also misrank two forms, as r²SCAN puts rutile above anatase, and hcp Co above bcc.", "The gap in r²SCAN is typically 20 to 30% too narrow, by our tests."], "caution": "The crystal's structure or ground state is in some doubt; see the notes after the results.", "structure": {"cell": {"a": 4.929, "b": 8.3, "c": 26.396}, "sites": [["Si", "4a", 0.0096, 0.1856, 0.028], ["Si", "4a", -0.0101, 0.7972, 0.3606], ["Si", "4a", -0.0111, 0.8315, 0.6956], ["Si", "4a", 0.1523, 0.6715, 0.1379], ["Si", "4a", 0.1522, 0.7059, 0.806], ["Si", "4a", 0.1512, 0.8111, 0.0281], ["O", "4a", 0.1185, 0.5138, 0.8044], ["O", "4a", 0.0719, 0.7395, 0.0828], ["O", "4a", 0.1182, 0.4793, 0.1385], ["O", "4a", 0.1163, 0.0033, 0.0287], ["O", "4a", 0.0865, 0.7411, 0.4162], ["O", "4a", 0.0375, 0.2313, 0.515], ["O", "4a", 0.0789, 0.7804, 0.7516], ["O", "4a", 0.0363, 0.2527, 0.3192], ["O", "4a", 0.0364, 0.2842, 0.6505], ["O", "4a", 0.2463, 0.8192, 0.6579], ["O", "4a", 0.2467, 0.786, 0.3228], ["O", "4a", 0.2473, 0.6975, 0.5097]], "relaxed_in": "r²SCAN", "starting_structure": "a measured one from the Crystallography Open Database"}, "values": {"electron_mass_mₑ": 0.55, "electron_masses_by_direction_mₑ": {"along c": 0.54, "along a": 0.56, "along b": 0.56}, "electron_density_of_states_mass_mₑ": 0.56, "effective_density_of_conduction_states_at_300_K_per_cm3": 1e+19, "conduction_bottom_at": "Γ", "distance_to_the_next_conduction_band_eV": 0.0, "hole_mass_mₑ": 5.5, "hole_masses_by_direction_mₑ": {"along b": 2.4, "along c": 11, "along a": 25}, "hole_density_of_states_mass_mₑ": 7.9, "effective_density_of_valence_states_at_300_K_per_cm3": 5.6e+20, "valence_top_at": "Γ", "distance_to_the_next_valence_band_eV": 0.0}, "measured": ["Measured on SiO2 (amorphous): electron mass 0.5 m_e (film, tunnelling effective mass, thermally grown thin oxide, Fowler-Nordheim tunnelling)."], "ground_state": {"method": "r²SCAN", "program": "dft", "energy_above_hull_meV_per_atom": 10, "magnetic_order": "none"}, "notes_on_the_results": {"notes": ["The remaining notes are on the crystal's structure and ground state.", "The crystal lies 10 meV per atom above another structure of this formula, a measured one (COD 9005017) in space group P3_221."]}, "run_times": {"this_property": ["r²SCAN single point with band energies, 7 runs (72 atoms, 15 k-points): from 17 s (bands at 1 k-point) to 6.6 min (bands at 320 k-points) on 16 vCPUs (AMD EPYC), summing to 19 min.", "BoltzTraP2, band interpolation and Boltzmann transport (72 atoms, 19 bands, 363 irreducible k-points): 7 s on 4 vCPUs (Intel Xeon).", "Together these used 5.0 vCPU-hours."]}}